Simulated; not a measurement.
{"formula": "C19H16N2O2S", "space_group": "P-1", "property": "band gap", "method": {"name": "HSE06, without phonons or spin–orbit coupling, but for the values that name the coupling", "program": "dft", "known_error": ""}, "notes": ["Coordinates of k are in the reciprocal axes of the conventional cell."], "values": {"band_gap_eV": 2.86, "gap_type": "indirect, but nearly direct", "valence_top_at": "zone-boundary point k = (0.5, −0.5, 0)", "conduction_bottom_at": "zone-boundary point k = (0.5, −0.5, 0.5)", "least_direct_gap_eV": 2.87, "least_direct_gap_at": "zone-boundary point k = (0.5, −0.5, 0)", "band_gap_with_spin_orbit_eV": 2.86}, "structure": {"cell": {"a": 7.32, "b": 10.321, "c": 12.069, "alpha": 110.39, "beta": 96.89, "gamma": 112.24}, "sites": [["C", "2i", 0.0149, 0.3681, 0.3073], ["C", "2i", 0.0231, 0.9264, 0.7451], ["C", "2i", 0.0523, 0.1452, 0.1807], ["C", "2i", 0.062, 0.705, 0.6202], ["C", "2i", 0.0713, 0.293, 0.2063], ["C", "2i", 0.0829, 0.8545, 0.6453], ["C", "2i", 0.1602, 0.923, 0.5634], ["C", "2i", 0.1978, 0.297, 0.0345], ["C", "2i", 0.199, 0.7347, 0.2009], ["C", "2i", 0.2314, 0.6872, 0.0856], ["C", "2i", 0.2555, 0.944, 0.4025], ["C", "2i", 0.2854, 0.8927, 0.2809], ["C", "2i", 0.3161, 0.2245, 0.6914], ["C", "2i", 0.3176, 0.0928, 0.4884], ["C", "2i", 0.358, 0.4779, 0.6911], ["C", "2i", 0.3489, 0.7953, 0.0469], ["C", "2i", 0.4044, 0.0003, 0.241], ["C", "2i", 0.4401, 0.3585, 0.6633], ["C", "2i", 0.4366, 0.9522, 0.1258], ["H", "2i", 0.0319, 0.4836, 0.3269], ["H", "2i", 0.0348, 0.04, 0.7656], ["H", "2i", 0.0607, 0.1974, 0.9639], ["H", "2i", 0.0987, 0.0858, 0.1048], ["H", "2i", 0.1101, 0.6484, 0.5438], ["H", "2i", 0.1059, 0.6501, 0.2302], ["H", "2i", 0.1638, 0.5648, 0.025], ["H", "2i", 0.2055, 0.429, 0.6276], ["H", "2i", 0.2641, 0.3814, -0.0015], ["H", "2i", 0.3114, 0.2598, 0.0598], ["H", "2i", 0.3466, 0.5113, 0.7855], ["H", "2i", 0.3716, 0.7569, 0.9561], ["H", "2i", 0.4027, 0.5889, 0.2767], ["H", "2i", 0.4623, 0.5806, 0.6833], ["H", "2i", 0.4769, 0.1232, 0.3012], ["H", "2i", 0.4656, 0.9617, 0.9006], ["O", "2i", 0.1438, 0.3723, 0.1396], ["O", "2i", 0.2794, 0.2437, 0.7889], ["N", "2i", 0.158, 0.8424, 0.4513], ["N", "2i", 0.257, 0.0821, 0.591], ["S", "2i", 0.4463, 0.28, 0.5038]], "relaxed_in": "r²SCAN+rVV10", "starting_structure": "a measured one from the Crystallography Open Database"}, "ground_state": {"method": "r²SCAN+rVV10", "program": "dft", "energy_above_hull_meV_per_atom": 213, "band_gap_eV": 2.15, "magnetic_order": "none"}, "notes_on_the_results": {"notes": ["At their nearest, the two edges' k-points lie 0.29 Å⁻¹ apart.", "Spin–orbit coupling doesn't change the gap in r²SCAN on this structure, and so is taken not to change HSE06's.", "The remaining notes are on the crystal's structure and ground state.", "Its volume ends 8% smaller than in the measured structure from which it began. The calculation leaves out thermal and zero-point expansion."]}, "run_times": {"this_property": ["HSE06 single point with band energies (80 atoms, 12 k-points, bands at 6 k-points): 83 s on 32 vCPUs (Intel Xeon).", "r²SCAN single point, 2 runs (80 atoms): 21 s (18 k-points) and 44 s (60 k-points) on 16 vCPUs (Intel Xeon).", "r²SCAN single point with band energies, 3 runs (80 atoms, 18 k-points): from 27 s (bands at 15 k-points) to 79 s (bands at 70 k-points) on 16 vCPUs (Intel Xeon), summing to 2.5 min.", "r²SCAN+SOC single point with band energies (80 atoms, 18 k-points, with a search for the band edges over many further k-points): 36 s on 16 vCPUs (AMD EPYC).", "Together these used 1.9 vCPU-hours.", "Of these, the runs added for a study of the band edges with spin–orbit coupling (methods run: r²SCAN, r²SCAN+SOC) used 67 vCPU-minutes.", "A calculation may also rest on runs that weren't added for it."]}}